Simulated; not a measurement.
{"formula": "Ti4SnSb", "space_group": "I4mm", "property": "Bader charges", "method": {"name": "r²SCAN, with Bader's analysis of the density", "program": "our DFT code", "known_error": "In our tests on over 100 crystals, our DFT code's and VASP's mean charges of an element differed by 0.01 e in the median, and by about 0.3 e at most, in perchlorates, where our DFT code's match a calculation with all the electrons."}, "notes": ["Sites are numbered by element in the order of the structure's list, and are given only where an element's atoms differ by 0.05 e or more.", "A Bader charge is not an oxidation state: in a salt it's usually smaller, and in an alloy it also counts how the atoms share the space.", "Our own script averages the atoms' charges, and gives any maximum of the density on a bond between two like atoms of a non-metal or metalloid to those atoms.", "Electrons between the atoms, as in an electride, count as an atom's unless the density has a maximum there.", "The values leave out spin–orbit coupling.", "The remaining notes are on the crystal's structure and ground state.", "r²SCAN can give a metal moments that are too large, or that the real one lacks, and can choose the wrong order."], "caution": "The crystal's structure or ground state is in some doubt; see the notes after the results.", "structure": {"cell": {"a": 3.923, "c": 14.84}, "sites": [["Ti", "2a", 0, 0, 0], ["Ti", "2a", 0, 0, 0.3418], ["Ti", "4b", 0, 0.5, 0.1702], ["Sn", "2a", 0, 0, 0.8122], ["Sb", "2a", 0, 0, 0.5296]], "relaxed_in": "r²SCAN", "starting_structure": "a calculated one, made by putting other elements into a structure from the Materials Project or the Crystallography Open Database and relaxing it with the learned potential PET-OMat"}, "values": {"mean_charges_e": {"Ti": 0.9, "Sn": -1.77, "Sb": -1.83}, "charges_of_unlike_sites_e": {"Ti1": 1.08, "Ti2": 1.09, "Ti3": 0.72}, "mean_basin_volumes_Å3": {"Ti": 13.5, "Sn": 29.9, "Sb": 30.5}}, "ground_state": {"method": "r²SCAN", "program": "our DFT code", "energy_above_hull_meV_per_atom": 21, "magnetic_order": "antiferromagnetic"}, "notes_on_the_results": {"notes": ["The remaining notes are on the crystal's structure and ground state.", "In its magnetic order, a distortion shifts atoms by up to 0.03 Å, which is averaged out in the structure that is given."]}, "run_times": {"this_property": ["Our DFT code, r²SCAN single point with Bader charges (24 atoms, 200 k-points, spin-polarised): 6.5 min on 16 vCPUs (AMD EPYC)."]}}